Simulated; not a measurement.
{"formula": "TlCrGeCl6", "space_group": "P312", "property": "magnetic ordering temperature, exchange couplings and magnons", "method": {"name": "r²SCAN+U+rVV10 (U = 1 eV on Cr) fit to collinear orders' energies, with a classical Monte Carlo", "program": "The DFT code and UppASD 6.0.2", "known_error": "On oxides and fluorides with a U it was mostly too low, and came within a quarter of the measured ordering temperature for 7 of 9 in our first test but only 1 of 11 in a second, where it gave 0.1 to 2 times the measured one, and it was far too high for a ferromagnetic iodide."}, "notes": ["These values belong to the calculated collinear order, which may well not be the real one, and another order would have others.", "The couplings are from the energies of collinear orders, with the relaxed crystal held. 10 runs were made, in cells of up to 36 atoms. The k-meshes have 12 to 32 points.", "The Curie–Weiss temperature is much rougher than an ordering temperature, and can have the wrong sign where couplings compete.", "With the same couplings, quantum spins S would have mean-field and Curie–Weiss temperatures (S + 1)/S times as large as these classical ones.", "With a U the couplings and magnons may still be too strong. Classical spins order too low, which can hide that in the temperature.", "The values leave out spin–orbit coupling.", "The remaining notes are on the crystal's structure and ground state.", "In our tests on five chlorides and bromides, the gap in r²SCAN with a U was up to 1.5 eV too narrow.", "r²SCAN+U+rVV10 can choose the wrong magnetic order, or give one to a crystal that really has none."], "caution": "Some of these results are doubtful; see the notes after them.", "values": {"neel_temperature_K": null}, "structure": {"cell": {"a": 6.558, "c": 6.762}, "sites": [["Tl", "1a", 0, 0, 0], ["Cr", "1d", "1/3", "2/3", 0.5], ["Ge", "1f", "2/3", "1/3", 0.5], ["Cl", "6l", 0.0335, 0.3836, 0.2948]], "relaxed_in": "r²SCAN+U+rVV10 (U = 1 eV on Cr)", "starting_structure": "a calculated one from the Alexandria database"}, "ground_state": {"method": "r²SCAN+U+rVV10", "program": "dft", "energy_above_hull_meV_per_atom": 67, "magnetic_order": "antiferromagnetic"}, "notes_on_the_results": {"notes": ["The fit is too poor for any of the figures below to be given as a value. Such a misfit comes from couplings of more than two spins, from orbitals that are filled differently in different orders, or from longer couplings than could be fitted.", "They are fitted to E = −Σ J e·e over pairs of unit vectors, so a positive J favours parallel spins. There are 2 couplings, out to 6.8 Å, which take in those of longer bonds. Of the couplings, 1 is too small to tell from none, and taken as none. The fit misses the energies by 0.15 meV per spin, where those energies span 2.3 meV per spin. The spins are Cr 3.0 μB, by the orders' net moments.", "The chief couplings in meV, each with the first atom's number of such neighbours and how their spins lie: Cr–Cr −0.53 (6 at 6.56 Å, 67% opposed).", "All of one atom's couplings add up to: Cr +1.05 meV. In such a sum each counts as positive where it favours this order. In the model, parallel spins lie 2.1 meV per spin above this order, with the structure held.", "Cooled in UppASD, the model ends in a spiral or canted state, 0.26 meV per spin below this order. That gain is 33.3% of the cooled state's energy. In that state the Cr–Cr pairs at 6.56 Å that are parallel in this order have a mean cosine of −0.50, and the Cr–Cr pairs at 6.56 Å that are opposed in this order have a mean cosine of −0.50. The gain is under twice what the fit misses its own energies by, so it doesn't show which state is really lower.", "In a classical Monte Carlo (UppASD) the cooled state orders at 1.9 K, against 6.1 K in mean field. That state isn't the collinear order that was calculated. In one direction its order has next to no stiffness, since its layers or chains are hardly coupled or since couplings cancel, and a lone layer or chain of such spins never quite orders. So the Monte Carlo's figure is only an estimate: the temperature at which the order spreads across the finite sample that was simulated, or across one of its layers. Whether and where the real crystal orders would depend on its anisotropy and on quantum fluctuations, which are left out. The Curie–Weiss temperature is −12 K for these classical spins."]}, "run_times": {"this_property": ["r²SCAN+U+rVV10 single point, 8 runs (spin-polarised): from 12 s (18 atoms, 24 k-points) to 29 s (36 atoms, 12 k-points) on 16 vCPUs (Intel Xeon), summing to 2.6 min.", "r²SCAN+U+rVV10 single point, 2 runs (18 atoms, 32 k-points, spin-polarised): 32 to 37 s each on 4 vCPUs (Intel Xeon).", "UppASD, classical Heisenberg Monte Carlo temperature scan with the model's ground state (2 spins and 6 couplings per cell, supercells of some thousands of spins): 40 s on 16 vCPUs (AMD EPYC).", "Together these used 57 vCPU-minutes."]}}